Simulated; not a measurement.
{"formula": "CdGeAs2", "space_group": "I-42d", "property": "relaxed structure and ground state", "method": {"name": "r²SCANh", "program": "dft", "in_general": "The crystal is relaxed with density functional theory in a plane-wave PAW code, using r²SCANh, a hybrid of r²SCAN with a tenth of exact exchange, with spin. DFT starts from a learned potential's guess (PET-MAD or PET-OMat) where that lies near the starting structure, and from the starting structure too where the guess goes far. A few collinear magnetic orders are tried wherever a moment survives, and the relaxation keeps the starting symmetry unless such an order lowers it. All this is at 0 K, for perfectly ordered crystals, without zero-point energy, spin–orbit coupling, a Hubbard U or long-range dispersion forces. Here r²SCAN relaxes each crystal first and searches its magnetic orders. r²SCANh then relaxes it again on a coarser k-mesh, and its energy is corrected to the usual mesh by the change that r²SCAN shows between the two. That leaves an error of about 2 meV per atom in an insulator, and up to 20 in a metal. Where both functionals give a crystal no moments and a gap of over 0.15 eV, and r²SCAN shows that the coarser mesh displaces its structure, that is corrected in the same way."}, "values": {"volume_Å3_per_atom": 25.05, "density_g_per_cm3": 5.55, "formation_energy_eV_per_atom": -0.164, "band_gap_eV": 0.58, "least_direct_gap_eV": 0.58, "magnetic_order": "none"}, "structure": {"cell": {"a": 5.966, "c": 11.26}, "sites": [["Cd", "4a", 0, 0, 0], ["Ge", "4b", 0, 0, 0.5], ["As", "8d", 0.2794, 0.25, 0.125]], "relaxed_in": "r²SCANh", "starting_structure": "a calculated one from the Materials Project", "before_relaxation": {"space_group": "I-42d", "cell": {"a": 5.978, "c": 11.329}, "sites": [["Cd", "4a", 0, 0, 0], ["Ge", "4b", 0, 0, 0.5], ["As", "8d", 0.2788, 0.25, 0.125]]}}, "notes_on_the_results": {"notes": ["Relaxed CdGeAs₂: space group I-42d, 8 atoms in the primitive cell, 25.05 Å³ per atom, 5.55 g/cm³", "Neighbours: Cd has 4 As at 2.64 Å [CdAs₄ tetrahedron, angles 106 to 116°]. Ge has 4 As at 2.44 Å [GeAs₄ tetrahedron]. As has 2 Ge at 2.44 Å and 2 Cd at 2.64 Å.", "Formation energy: −0.164 eV per atom, from hcp Cd (space group P6_3/mmc), Ge (space group Fd-3m) and grey As (space group R-3m).", "Magnetism: no moments.", "r²SCAN had relaxed the crystal to 25.26 Å³ per atom.", "Band gap (r²SCANh): 0.58 eV, direct, at Γ. On this structure r²SCAN's gap is 0.16 eV, and direct."]}, "run_times": {"this_calculation": ["r²SCAN single point, 7 runs (8 atoms): from 4 s (75 k-points) to 28 s (75 k-points, spin-polarised) on 4 vCPUs, summing to 86 s.", "r²SCAN relaxation (8 atoms, 200 k-points, 4 steps): 80 s on 4 vCPUs (Intel Xeon).", "r²SCANh relaxation (8 atoms, 75 k-points, 4 steps): 1.7 min on 16 vCPUs (AMD EPYC).", "r²SCAN single point with band energies, 3 runs (8 atoms, 147 k-points): from 7 s (bands at 3 k-points) to 16 s (bands at 70 k-points) on 4 vCPUs (AMD EPYC), summing to 30 s.", "r²SCANh single point (8 atoms, 75 k-points): 20 s on 16 vCPUs (AMD EPYC).", "r²SCANh single point with band energies (8 atoms, 75 k-points, bands at 3 k-points): 38 s on 16 vCPUs (AMD EPYC).", "Together these used 56 vCPU-minutes."]}}